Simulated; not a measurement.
{"formula": "Na3V(SO4)3", "space_group": "P-1", "property": "surface energy and band edges", "of": {"face": "(0 1 -1)", "termination": "O, with Na at 0.53 Å and O at 1.04 Å beneath it as cut"}, "method": {"name": "r²SCAN+U (U = 1 eV on V) on a slab", "program": "dft"}, "notes": ["The cut isn't flat, but goes round some atoms.", "The cut breaks 20.1 Na–O (2.27 to 2.79 Å) bonds per nm², for the two new faces together.", "In the slab, the orbitals that have a U started from the crystal's own filling. The free atoms were slightly shaken. The outer ions' other fillings weren't searched, and one may lie lower.", "The slab is bare and stoichiometric. A learned potential (PET-OMat) chose its cut and starting positions, from which r²SCAN+U relaxed it, with its middle held.", "The remaining notes are on the crystal's structure and ground state.", "In our tests on oxides, the gap in r²SCAN with a U missed measured ones by 0.5 eV on average, and was about as often too wide as too narrow.", "r²SCAN+U can choose the wrong magnetic order, or give one to a crystal that really has none.", "With a U, an order of the d orbitals can distort a crystal far more than it really does."], "caution": "Some of these results are doubtful; see the notes after them.", "structure": {"cell": {"a": 8.141, "b": 8.339, "c": 8.416, "alpha": 106.9, "beta": 107.84, "gamma": 107.6}, "sites": [["Na", "2i", 0.1288, 0.2676, 0.6489], ["Na", "2i", 0.2565, 0.6437, 0.113], ["Na", "2i", 0.3691, 0.8983, 0.7402], ["V", "1a", 0, 0, 0], ["V", "1h", 0.5, 0.5, 0.5], ["S", "2i", 0.0431, 0.396, 0.2584], ["S", "2i", 0.2525, 0.0406, 0.3955], ["S", "2i", 0.4172, 0.2836, 0.0724], ["O", "2i", 0.0165, 0.758, 0.9235], ["O", "2i", 0.0255, 0.6766, 0.6258], ["O", "2i", 0.0264, 0.4731, 0.7873], ["O", "2i", 0.0631, 0.9947, 0.2495], ["O", "2i", 0.2087, 0.9849, 0.5332], ["O", "2i", 0.2585, 0.4962, 0.3442], ["O", "2i", 0.2756, 0.1185, 0.071], ["O", "2i", 0.3235, 0.3771, 0.9835], ["O", "2i", 0.3566, 0.952, 0.3193], ["O", "2i", 0.3661, 0.2479, 0.4885], ["O", "2i", 0.45, 0.5924, 0.7266], ["O", "2i", 0.471, 0.7861, 0.0123]], "relaxed_in": "r²SCAN+U (U = 1 eV on V)", "starting_structure": "a measured one from the Crystallography Open Database", "slab": {"atoms": 76, "thickness_A": 13.5, "surface_cell": {"a": 8.14, "b": 9.1, "gamma": 109.5}}}, "values": {"surface_energy_J_per_m2": null, "ionisation_energy_eV": null, "electron_affinity_eV": null}, "ground_state": {"method": "r²SCAN+U", "program": "dft", "energy_above_hull_meV_per_atom": 0, "magnetic_order": "ferromagnetic", "kind_of_order_is_decided_in_this_method": false}, "notes_on_the_results": {"notes": ["The slab, or the cell that it's set against, may not have kept the crystal's state of spins and orbitals. So its figures are unreliable, and none is given as a value.", "The remaining notes are on the crystal's structure and ground state.", "The crystal's relaxation began in space group R-3 with 38 atoms in the primitive cell, and didn't keep that symmetry.", "The magnetic order is undecided, since the lowest states are too close to rank with confidence.", "The gap depends on the order: in r²SCAN+U and on the same k-points, another state, with opposed spins and no net moment, has a gap that is 0.07 eV wider."], "on_the_method": {"known_error": "None applies, since it gives no value."}}, "run_times": {"this_property": ["The learned potential PET-OMat, first guess at the structure, which DFT may not use (38 atoms): 21 s on 4 vCPUs (AMD EPYC).", "The learned potential PET-OMat, screening and relaxations of candidate slabs, 4 runs: from 5.5 min (at most 96 atoms, 1 face) to 25 min (at most 200 atoms, 11 faces) on 16 vCPUs (AMD EPYC), summing to 43 min.", "r²SCAN+U relaxation in a fixed cell, 7 runs (spin-polarised): from 68 s (38 atoms, 36 k-points, 7 steps) to 4.8 min (114 atoms, 4 k-points, cell with vacuum, 15 steps) on 16 vCPUs, summing to 19 min.", "r²SCAN+U single point, 7 runs (spin-polarised): from 15 s (38 atoms, 36 k-points) to 2.4 min (114 atoms, 9 k-points, cell with vacuum) on 16 vCPUs, summing to 6.4 min.", "r²SCAN+U single point with band energies, 2 runs (spin-polarised): 12 s (38 atoms, 3×3×3 k-mesh, bands at 1 k-point) and 4.3 min (114 atoms, 9 k-points, bands at 17 k-points, cell with vacuum) on 16 vCPUs.", "HSE06 single point with band energies (38 atoms, 3×3×3 k-mesh, bands at 2 k-points, spin-polarised): 3.9 min on 32 vCPUs (Intel Xeon).", "Together these used 22 vCPU-hours.", "These runs were for 3 cuts of its faces together."]}}